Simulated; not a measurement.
{"material": "Zr5ZnSn3", "space_group": "P6_3/mcm (193)", "method": "Plane-wave PAW DFT in our DFT code, on a perfect, fully ordered crystal, which may really be disordered, or stable only at another pressure or temperature. The main method, r²SCAN, relaxed it at 0 K within its space group, and searched its primitive cell for a lower electronic or magnetic state. Its Fermi surface is in r²SCAN, PBEsol, LAK (the meta-GGA of Lebeda, Aschebrock and Kümmel), HSE06 and r²SCAN with spin–orbit coupling, all from that structure and any moments, with no further search. Spin–orbit coupling is left out unless it's named. The interpolated bands were cut into sheets at a row of energies, for a thermal mean at 295 K, and Chambers's formula was summed over the electrons' semiclassical orbits on them, without magnetic breakdown. Except in any section on phonons, the scattering isn't calculated. Every state is assumed to have either the same mean free path λ or the same relaxation time, whose size then cancels from the weak-field Hall coefficient. In r²SCAN, PBEsol, LAK, HSE06 and r²SCAN with spin–orbit coupling the sheets are the program's coarser ones, since the run with the usual ones failed. The Hall tensors for assumed scattering in r²SCAN, PBEsol, LAK, HSE06 and r²SCAN with spin–orbit coupling, at 295 K, and any bands' parts of them, come instead from further runs, in which our own code summed the weak-field limit of Chambers's formula over the sheets' triangles, with no orbits. Those sheets were cut at the usual accuracy, though in HSE06 without the program's optional refinement.", "definitions": "The Hall tensor R is that of E = (R B) × J, and is negative for electrons. Its mean is a third of its trace. The Hall density is 1/|eR|, from that mean, and counts the carriers only for a single round pocket. ρλ is the resistivity times an equal path, and its mean is that of the mean conductivity. The Hall mobility is the size of the mean R over the mean resistivity, so in an anisotropic metal it mixes directions. It's left out where the anisotropy is extreme, or puts it above the mobility for every choice of axes. The ballistic conductance is per area of the named plane. x lies along a, y in the plane of a and b, and z at right angles to both.", "tests": "Our tests, as shares of a Hall tensor's largest component (or of 0.5e-10 m³/C, if that is more), for assumed scattering: in the main method, finer meshes and sheets moved about 4,000 metals' tensors at 0 K by a median 0.3%, about one in 100 by over 10%, and the worst by 56%. Our own sum over the triangles stands in for the orbits where the usual sheets failed, where ρλ differs over tenfold between directions, or where the tensors at 0 and 295 K lie very far apart. In PBEsol, VASP with BoltzTraP2 repeated 131 cells of up to 8 atoms within a median 2.5% for equal paths and 5% for equal times, though a tenth were over about 20% off, and the worst 73%. The finer settings moved the mean transverse magnetoresistance at 100 T nm by a median 0.3% of itself and up to 20%, where it's over 0.001%. HSE06's k-mesh is twice as coarse as the others', and neither it nor the phonons' meshes were tested.", "lab_check": "Our Hall coefficients missed their lab check, which was fixed beforehand for equal paths. In 15 nonmagnetic compounds at room temperature, two of them silicides and none an aluminide, the main method's differed from the measured ones by a median 59%, with one sign wrong, and 5 of 14 elements' signs were wrong too. For equal times the compounds' differed by 57%, with no sign wrong. With the phonons' own scattering they differed by 39%, with no sign wrong, in the 14 that gave a value. Most of the measurements are of films or were read off figures, and three doubtful ones were left out. Other studies of three of our worst misses, which we looked for only afterwards, differ from those used by up to tenfold and lie nearer to ours, so these figures may overstate our errors up to twofold.", "series": ["Crystals in P6_3/mcm with 6 Sn, 4+6 Zr and 2 X in the primitive cell: Hall coefficients"], "doubts": ["Some of these results are doubtful; see the notes after them."], "with_the_phonons'_scattering": "Its phonons weren't calculated, so its stability is unchecked too.", "Hall_coefficient_at_295_K_for_assumed_scattering_1e-10_m3_C": {"r²SCAN": {"equal_mean_free_paths": {"field along a": -3.05, "field along c": 13.9, "mean": 2.6}, "equal_relaxation_times": {"field along a": -2.67, "field along c": 11.6, "mean": 2.08}}, "PBEsol": {"equal_mean_free_paths": {"field along a": -3.23, "field along c": 13.1, "mean": 2.21}, "equal_relaxation_times": {"field along a": -2.81, "field along c": 13.3, "mean": 2.55}}, "LAK": {"equal_mean_free_paths": {"field along a": -3.26, "field along c": 13.1, "mean": 2.2}, "equal_relaxation_times": {"field along a": -2.61, "field along c": 11.6, "mean": 2.14}}, "HSE06": {"equal_mean_free_paths": {"field along a": -3.47, "field along c": 11.8, "mean": 1.64}, "equal_relaxation_times": {"field along a": -2.52, "field along c": 10.2, "mean": 1.72}}, "r²SCAN with spin–orbit coupling": {"equal_mean_free_paths": {"field along a": -3.05, "field along c": 13.3, "mean": 2.4}, "equal_relaxation_times": {"field along a": -2.71, "field along c": 11.8, "mean": 2.13}}}, "its_mean_for_equal_paths": {"sign": "All 5 methods with a value have it positive, though they share that assumption.", "range_across_methods_1e-10_m3_C": 0.96, "as_percent_of_their_mean_size": 43.0}, "from_that_mean": {"r²SCAN": {"sign": "as of holes", "Hall_density_1e22_per_cm3": 2.4, "Hall_density_per_atom": 0.513, "Hall_mobility_for_each_nm_of_path_cm2_V_s": 1.2}, "PBEsol": {"sign": "as of holes", "Hall_density_1e22_per_cm3": 2.83, "Hall_density_per_atom": 0.604, "Hall_mobility_for_each_nm_of_path_cm2_V_s": 1.04}, "LAK": {"sign": "as of holes", "Hall_density_1e22_per_cm3": 2.83, "Hall_density_per_atom": 0.604, "Hall_mobility_for_each_nm_of_path_cm2_V_s": 1.02}, "HSE06": {"sign": "as of holes", "Hall_density_1e22_per_cm3": 3.81, "Hall_density_per_atom": 0.814, "Hall_mobility_for_each_nm_of_path_cm2_V_s": 0.736}, "r²SCAN with spin–orbit coupling": {"sign": "as of holes", "Hall_density_1e22_per_cm3": 2.6, "Hall_density_per_atom": 0.556, "Hall_mobility_for_each_nm_of_path_cm2_V_s": 1.1}}, "by_band_in_r²SCAN_for_equal_paths": {"about": "The bands near the Fermi level, upwards in energy, but for those with next to no part. Two that a screw axis sticks together on a face of the zone count as one.", "bands": [{"percent_of_the_conductivity": 13.2, "part_of_the_mean_Hall_coefficient_1e-10_m3_C": 3.43}, {"percent_of_the_conductivity": 39.2, "part_of_the_mean_Hall_coefficient_1e-10_m3_C": 0.352}, {"percent_of_the_conductivity": 47.6, "part_of_the_mean_Hall_coefficient_1e-10_m3_C": -1.17}, {"percent_of_the_conductivity": 0.0, "part_of_the_mean_Hall_coefficient_1e-10_m3_C": -0.011}]}, "magnetoresistance": {"about": "The rise of the resistivity in a field, in % and to no finer than 0.001, for equal paths. It depends only on the field times the path. A mean is over fields and currents along x, y and z. These values have no lab check.", "transverse_mean": {"r²SCAN": {"100 T nm": 3.3, "1000 T nm": 75.0}, "PBEsol": {"100 T nm": 3.1, "1000 T nm": 71.0}, "LAK": {"100 T nm": 3.2, "1000 T nm": 73.0}, "HSE06": {"100 T nm": 3.2, "1000 T nm": 78.0}, "r²SCAN with spin–orbit coupling": {"100 T nm": 3.1, "1000 T nm": 73.0}}, "longitudinal_mean": {"r²SCAN": {"100 T nm": 1.9, "1000 T nm": 32.0}, "PBEsol": {"100 T nm": 1.8, "1000 T nm": 31.0}, "LAK": {"100 T nm": 1.8, "1000 T nm": 31.0}, "HSE06": {"100 T nm": 1.8, "1000 T nm": 31.0}, "r²SCAN with spin–orbit coupling": {"100 T nm": 1.8, "1000 T nm": 31.0}}, "in_r²SCAN_at_100_T_nm": {"field along x": {"current along x": 2.6, "current along y": 6.0, "current along z": 2.2}, "field along y": {"current along x": 6.0, "current along y": 2.7, "current along z": 2.2}, "field along z": {"current along x": 1.7, "current along y": 1.7, "current along z": 0.43}}}, "Fermi_surface": {"r²SCAN": {"rho_lambda_1e-16_ohm_m2": {"along a": 39.9, "along c": 11.2, "mean": 21.6}, "mean_speed_1e5_m_s": 3.36, "ballistic_conductance_1e15_S_m2": {"(0001)": 0.512, "(10-10)": 0.22, "(11-20)": 0.223, "(10-11)": 0.44}}, "PBEsol": {"rho_lambda_1e-16_ohm_m2": {"along a": 39.6, "along c": 11.0, "mean": 21.3}, "mean_speed_1e5_m_s": 3.21, "ballistic_conductance_1e15_S_m2": {"(0001)": 0.521, "(10-10)": 0.221, "(11-20)": 0.225, "(10-11)": 0.447}}, "LAK": {"rho_lambda_1e-16_ohm_m2": {"along a": 39.5, "along c": 11.3, "mean": 21.6}, "mean_speed_1e5_m_s": 3.39, "ballistic_conductance_1e15_S_m2": {"(0001)": 0.51, "(10-10)": 0.222, "(11-20)": 0.225, "(10-11)": 0.438}}, "HSE06": {"rho_lambda_1e-16_ohm_m2": {"along a": 41.5, "along c": 11.5, "mean": 22.2}, "mean_speed_1e5_m_s": 3.85, "ballistic_conductance_1e15_S_m2": {"(0001)": 0.499, "(10-10)": 0.213, "(11-20)": 0.216, "(10-11)": 0.428}}, "r²SCAN with spin–orbit coupling": {"rho_lambda_1e-16_ohm_m2": {"along a": 40.7, "along c": 11.4, "mean": 21.9}, "mean_speed_1e5_m_s": 3.32, "ballistic_conductance_1e15_S_m2": {"(0001)": 0.506, "(10-10)": 0.216, "(11-20)": 0.219, "(10-11)": 0.435}}}, "at_0_K": {"Hall_coefficient_1e-10_m3_C": {"r²SCAN": {"equal_mean_free_paths": {"field along a": -0.957, "field along c": 18.6, "mean": 5.58}, "equal_relaxation_times": {"field along a": -2.79, "field along c": 13.5, "mean": 2.65}}}, "largest_change_of_a_component_with_finer_meshes_and_sheets_in_r²SCAN": {"equal_mean_free_paths": {"1e-10_m3_C": 0.18, "percent_of_the_largest_component": 0.9}, "equal_relaxation_times": {"1e-10_m3_C": 0.042, "percent_of_the_largest_component": 0.3}}}, "copper_calculated_likewise": {"Hall_coefficient_at_295_K_1e-10_m3_C": {"with_the_phonons'_scattering": {"r²SCAN": -0.399, "PBEsol": -0.389, "RPBE": -0.477}, "equal_mean_free_paths": {"r²SCAN": -0.357, "PBEsol": -0.358, "LAK": -0.35, "HSE06": -0.375}, "equal_relaxation_times": {"r²SCAN": -0.452, "PBEsol": -0.453, "LAK": -0.444, "HSE06": -0.472}}, "transverse_magnetoresistance_at_100_T_nm_percent": {"r²SCAN": 0.027, "PBEsol": 0.027, "LAK": 0.027, "HSE06": 0.028}}, "structure_in_r²SCAN": {"conventional_cell": {"lengths_A": [8.6777, 8.6777, 5.8881], "angles_deg": [90.0, 90.0, 120.0]}, "primitive_vectors_A": [[8.6777, 0.0, 0.0], [-4.3388, 7.5151, 0.0], [0.0, 0.0, 5.8881]], "fractional_sites": [["Zr", 0.3333, 0.6667, 0.0], ["Zr", 0.6667, 0.3333, 0.5], ["Zr", 0.6667, 0.3333, 0.0], ["Zr", 0.3333, 0.6667, 0.5], ["Zr", 0.2663, 0.0, 0.25], ["Zr", 0.0, 0.2663, 0.25], ["Zr", 0.7337, 0.7337, 0.25], ["Zr", 0.7337, 0.0, 0.75], ["Zr", 0.0, 0.7337, 0.75], ["Zr", 0.2663, 0.2663, 0.75], ["Zn", 0.0, 0.0, 0.0], ["Zn", 0.0, 0.0, 0.5], ["Sn", 0.6149, 0.0, 0.25], ["Sn", 0.0, 0.6149, 0.25], ["Sn", 0.3851, 0.3851, 0.25], ["Sn", 0.3851, 0.0, 0.75], ["Sn", 0.0, 0.3851, 0.75], ["Sn", 0.6149, 0.6149, 0.75]]}, "notes_on_the_results": {"doubts": ["In HSE06 the program warned of a possible lower state, with a gap or unpaired spins, though true metals can get that warning too. None was searched for.", "In r²SCAN its ρλ differs 3.6-fold between directions, so a polycrystal's Hall coefficient can lie far from this mean."]}, "run_times": ["r²SCAN relaxation of the crystal, with a search for lower electronic states, in our DFT code (18 atoms): 415 s on 32 vCPUs (AMD EPYC).", "r²SCAN Fermi sheets at 295 K, with their orbits in a magnetic field, in our DFT code, in which at least one calculation stopped for want of memory: 80 s on 16 vCPUs (AMD EPYC).", "r²SCAN Fermi sheets at 295 K, with their orbits in a magnetic field, in our DFT code (18 atoms): 258 s on 16 vCPUs (Intel Xeon).", "r²SCAN Fermi sheets at 0 K, with their orbits in a magnetic field, in our DFT code, 2 runs (18 atoms): 123 to 159 s each on 16 vCPUs (AMD EPYC, Intel Xeon).", "PBEsol Fermi sheets at 295 K, with their orbits in a magnetic field, in our DFT code, in which at least one calculation stopped for want of memory: 75 s on 16 vCPUs (AMD EPYC).", "PBEsol Fermi sheets at 295 K, with their orbits in a magnetic field, in our DFT code (18 atoms): 226 s on 16 vCPUs (Intel Xeon).", "LAK Fermi sheets at 295 K, with their orbits in a magnetic field, in our DFT code, in which at least one calculation stopped for want of memory: 112 s on 16 vCPUs (Intel Xeon).", "LAK Fermi sheets at 295 K, with their orbits in a magnetic field, in our DFT code (18 atoms): 155 s on 16 vCPUs (Intel Xeon).", "HSE06 Fermi sheets at 295 K, with their orbits in a magnetic field, in our DFT code, in which at least one calculation stopped for want of memory: 272 s on 16 vCPUs (Intel Xeon).", "HSE06 Fermi sheets at 295 K, with their orbits in a magnetic field, in our DFT code (18 atoms): 262 s on 16 vCPUs (Intel Xeon).", "r²SCAN with spin–orbit coupling Fermi sheets at 295 K, with their orbits in a magnetic field, in our DFT code, in which at least one calculation stopped for want of memory: 524 s on 16 vCPUs (Intel Xeon).", "r²SCAN with spin–orbit coupling Fermi sheets at 295 K, with their orbits in a magnetic field, in our DFT code (18 atoms): 153 s on 16 vCPUs (AMD EPYC).", "r²SCAN Fermi sheets at 295 K, for the sum over their triangles, in our DFT code (18 atoms): 1,151 s on 16 vCPUs (AMD EPYC).", "PBEsol Fermi sheets at 295 K, for the sum over their triangles, in our DFT code, 2 runs (18 atoms): 123 to 305 s each on 16 vCPUs (AMD EPYC, Intel Xeon).", "LAK Fermi sheets at 295 K, for the sum over their triangles, in our DFT code, 2 runs (18 atoms): 41 to 642 s each on 16 vCPUs (AMD EPYC).", "HSE06 Fermi sheets at 295 K, for the sum over their triangles, in our DFT code (18 atoms): 111 s on 16 vCPUs (AMD EPYC).", "r²SCAN with spin–orbit coupling Fermi sheets at 295 K, for the sum over their triangles, in our DFT code, in which at least one calculation stopped for want of memory, 2 runs: 101 to 250 s each on 16 vCPUs (AMD EPYC, Intel Xeon).", "r²SCAN with spin–orbit coupling Fermi sheets at 295 K, for the sum over their triangles, in our DFT code, 2 runs (18 atoms): 95 to 1,279 s each on 32 vCPUs (AMD EPYC)."]}